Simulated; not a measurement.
{"formula": "Ti2GaN", "space_group": "P6_3/mmc", "property": "relaxed structure and ground state", "method": {"name": "vdW-DF3-opt2", "program": "VASP 6.6.1", "in_general": "The crystal is relaxed with density functional theory in VASP, a plane-wave PAW code, using vdW-DF3-opt2, a nonlocal van der Waals functional, with spin. DFT starts from a learned potential's guess (PET-MAD or PET-OMat) where that lies near the starting structure, and from the starting structure too where the guess goes far. A few collinear magnetic orders are tried wherever a moment survives, and the relaxation keeps the starting symmetry unless such an order lowers it. All this is at 0 K, for perfectly ordered crystals, without zero-point energy, spin–orbit coupling or a Hubbard U. VASP gives the energies, forces and stresses, and our own optimiser moves the atoms and the cell, with the stress corrected for the finite cutoff."}, "structure": {"cell": {"a": 2.996, "c": 13.225}, "sites": [["Ti", "4f", "1/3", "2/3", 0.5867], ["Ga", "2c", "1/3", "2/3", 0.25], ["N", "2a", 0, 0, 0]], "relaxed_in": "vdW-DF3-opt2", "starting_structure": "a calculated one from the Materials Project", "before_relaxation": {"space_group": "P6_3/mmc", "cell": {"a": 3.001, "c": 13.27}, "sites": [["Ti", "4f", "1/3", "2/3", 0.5872], ["Ga", "2c", "1/3", "2/3", 0.25], ["N", "2a", 0, 0, 0]]}}, "values": {"volume_Å3_per_atom": 12.85, "density_g_per_cm3": 5.8, "formation_energy_eV_per_atom": -1.333, "band_gap_eV": 0.0, "magnetic_order": "none"}, "notes_on_the_results": {"notes": ["Relaxed Ti₂GaN: space group P6_3/mmc, 8 atoms in the primitive cell, 12.85 Å³ per atom, 5.80 g/cm³", "Neighbours: Ti has 3 N at 2.08 Å, 3 Ga at 2.77 Å and 9 Ti (3 at 2.87 and 6 at 3.00 Å). Ga has 6 Ti at 2.77 Å and 6 Ga at 3.00 Å [anticuboctahedron]. N has 6 Ti at 2.08 Å [NTi₆ octahedron].", "Formation energy: −1.333 eV per atom, from ω-Ti (space group P6/mmm; vdW-DF3-opt2 puts this form 12 meV per atom lower than hcp Ti), α-Ga (space group Cmce) and N₂ molecules.", "Magnetism: no moments. No lower state came from starting with parallel spins.", "Band gap (vdW-DF3-opt2): none, so it is a metal. The density of states at the Fermi level, averaged over about 0.1 eV, is 0.41 per eV per atom."]}, "run_times": {"this_calculation": ["VASP, vdW-DF3-opt2 single point, 4 runs (8 atoms): from 44 s (72 k-points, spin-polarised, light settings) to 73 s (507 k-points) on 16 vCPUs, summing to 3.9 min.", "The learned potential PET-OMat, finite-difference Hessian to precondition DFT's relaxation, 2 runs (8 atoms): 10 to 12 s each on 4 vCPUs (Intel Xeon).", "VASP, vdW-DF3-opt2 relaxation, 2 runs (8 atoms): 2.5 min (300 k-points, 4 steps) and 3.1 min (507 k-points, 3 steps) on 16 vCPUs (AMD EPYC).", "VASP, vdW-DF3-opt2 single point with band energies (8 atoms, 507 k-points, bands at 108 k-points): 2.5 min on 16 vCPUs (AMD EPYC).", "Together these used 3.2 vCPU-hours."]}}